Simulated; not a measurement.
{"material": "amorphous Sb₂₂Te₇₈", "family": "selector and phase-change alloys", "design": {"base": "Te", "second": "Sb", "second_percent": 22, "third": null, "third_percent": 0, "fourth": null, "fourth_percent": 0}, "nominal_atomic_percent": {"Sb": 22.0, "Te": 78.0}, "method": "One cell of this glass, which learned potentials quenched from the melt and DFT then relaxed. One cell's values scatter about the glass's. The melts were cooled under a load, which was chosen to bring six trial glasses near their measured densities. So fast a quench leaves more disorder than a real glass has, and the composition may really crystallise or unmix. VASP then calculated the cells in r²SCAN+rVV10 at one k-point, without spin. A cell counts as relaxed if no force is over 0.15 eV/Å. A learned potential proposes how the ions follow a strain or a field, and directions in which it slides are pinned. That can leave one cell's modulus a fifth too high. The moduli are Voigt's averages, an upper bound. Neighbours are counted within 0.4 Å of the sum of their covalent radii but not across four-membered rings, and their means are over the atoms. The mean bond length averages each kind of bond's median. The formation energy is from the elements' crystals and molecules, whose runs had their own cutoff and k-meshes, with no correction. The electrons' responses are plain r²SCAN's. The spectrum is of independent electrons on a finer mesh, with the empty bands raised by HSE06's shift. Tauc's line is fitted where α is 100,000 to 400,000 per cm. The index is at 1550 nm, from that spectrum alone. The index leaves out the defects' absorption, below the Tauc gap or under 0.25 eV in r²SCAN. A nearly gapless cell's index can be a fifth from the others'.", "check_against_measurements": {"summary": "Against measurements on chalcogenide films and glasses, this method's mean error, and its root-mean-square error in a change, were: density 3% low and 4% (32 cases, and 1 with no value); Young's modulus 14% low and 20% (32 cases); index 7% high and 11% (18 cases); dielectric constant κ 4% high and 24% (8 cases, and 2 with no value); Tauc gap 22% low and 29% (27 cases). Over amorphous materials of all sorts, they were 1% high and 2% for 50 bond lengths, and 1% high and 13% for 53 coordination numbers. Between like materials the Tauc gap did no better than predicting no change. There were too few cases to judge dielectric constant κ. No formation energy or thermal conductivity was compared.", "properties": {"density": {"bar": "met", "least_change_taken_as_resolved": "10%"}, "Young's modulus": {"bar": "missed, with an error in a change of 20%, against a bar of 13% and 44% for predicting no change", "least_change_taken_as_resolved": "22%"}, "refractive index": {"bar": "missed, with an error in a change of 11%, against a bar of 3.5% and 22% for predicting no change", "least_change_taken_as_resolved": "13%"}, "mean bond length": {"bar": "missed, with an error in a change of 2.7% among films, against a bar of 2% and 22% for predicting no change", "least_change_taken_as_resolved": "4%"}, "mean coordination number": {"bar": "missed, with an error in a change of 13% (15% among films), against a bar of 10% and 69% for predicting no change", "least_change_taken_as_resolved": "17%"}}, "failed": {"Tauc gap, between like materials": "an error in a change of 29%, against a bar of 9% and 24% for predicting no change"}}, "atoms_in_the_cell": {"Sb": 22, "Te": 78}, "density_g_per_cm3": 5.885, "youngs_modulus_gpa": 21.641, "mean_coordination": 2.44, "mean_bond_length_angstrom": 2.894, "formation_energy_ev_per_atom": 0.051, "bulk_modulus_gpa": 17.341, "shear_modulus_gpa": 8.375, "failures": [], "structure_from_the_learned_potential": {"cubic_cell_side_angstrom": 15.142, "positions_angstrom": {"Sb": [[2.699, 13.224, 10.703], [0.794, 5.709, 8.527], [2.431, 1.753, 8.508], [8.938, 11.213, 10.531], [13.967, 6.521, 6.556], [10.038, 1.428, 1.352], [4.607, 3.559, 1.756], [5.378, 12.557, 8.217], [12.154, 9.292, 9.331], [5.37, 11.589, 13.649], [3.749, 7.136, 6.203], [10.961, 0.205, 12.136], [4.62, 7.506, 0.288], [9.851, 11.612, 2.272], [11.263, 4.569, 10.452], [10.337, 14.898, 4.935], [13.804, 13.824, 2.492], [3.352, 12.647, 2.532], [0.382, 9.978, 2.134], [9.198, 4.303, 6.229], [6.06, 9.659, 2.581], [1.26, 5.101, 14.963]], "Te": [[8.147, 10.568, 4.352], [0.45, 11.706, 11.995], [10.969, 5.178, 4.184], [2.924, 6.257, 2.26], [2.983, 3.887, 10.562], [10.022, 10.457, 7.857], [7.73, 2.588, 4.566], [3.808, 10.567, 4.366], [11.126, 14.235, 0.198], [14.538, 7.652, 0.241], [12.692, 6.191, 12.36], [3.748, 14.271, 13.33], [12.162, 3.272, 14.896], [0.74, 0.395, 1.159], [10.602, 5.636, 0.176], [11.579, 6.725, 8.141], [4.059, 2.861, 6.185], [8.105, 12.583, 13.275], [0.791, 1.387, 12.56], [7.499, 14.953, 12.008], [2.157, 1.5, 3.278], [1.588, 8.993, 12.91], [4.641, 0.254, 9.446], [14.455, 3.694, 1.734], [14.949, 4.255, 12.408], [7.297, 8.818, 9.118], [4.645, 11.049, 10.742], [11.592, 10.196, 13.38], [1.649, 8.952, 8.816], [14.8, 9.257, 6.875], [6.56, 1.176, 6.794], [11.632, 12.385, 4.389], [6.71, 13.676, 5.683], [0.292, 0.048, 10.244], [7.955, 13.551, 9.143], [0.655, 12.348, 3.955], [9.701, 7.866, 4.247], [7.748, 6.784, 6.132], [1.945, 4.919, 5.74], [5.111, 7.394, 10.159], [3.091, 2.834, 14.65], [6.498, 4.907, 0.08], [1.339, 13.113, 14.289], [3.04, 10.061, 0.037], [6.945, 9.014, 13.464], [11.339, 13.557, 8.442], [10.199, 2.884, 12.717], [8.455, 14.597, 2.853], [11.308, 9.103, 1.882], [2.062, 12.16, 7.84], [1.878, 14.576, 6.481], [14.92, 7.692, 10.677], [7.272, 3.17, 10.069], [3.207, 6.491, 13.181], [13.314, 9.287, 3.857], [13.986, 12.555, 8.376], [13.937, 6.314, 2.627], [11.981, 1.533, 3.484], [8.556, 5.601, 10.594], [8.321, 8.619, 0.692], [4.342, 14.862, 4.064], [15.026, 2.31, 5.301], [10.4, 8.491, 11.53], [7.448, 1.634, 14.281], [14.228, 14.887, 6.642], [5.863, 9.924, 6.982], [14.307, 3.467, 9.216], [13.89, 11.67, 0.54], [5.724, 0.782, 1.149], [5.083, 5.522, 8.113], [6.152, 12.214, 1.36], [11.56, 1.021, 9.494], [12.889, 3.393, 6.809], [11.648, 12.128, 11.246], [5.621, 6.401, 4.159], [13.378, 0.253, 13.787], [5.221, 3.171, 12.053], [8.667, 4.776, 1.991]]}}, "structure_relaxed_by_dft": {"cubic_cell_side_angstrom": 15.275, "positions_angstrom": {"Sb": [[2.646, 13.309, 10.952], [0.741, 5.747, 8.568], [2.604, 1.788, 8.727], [9.086, 11.322, 10.721], [14.024, 6.474, 6.554], [10.182, 1.402, 1.394], [4.636, 4.021, 1.967], [5.488, 12.643, 8.441], [12.369, 9.406, 9.31], [5.422, 11.719, 13.769], [3.76, 7.11, 6.202], [11.011, 0.152, 12.151], [4.723, 7.752, 0.169], [9.819, 11.568, 2.231], [11.305, 4.569, 10.487], [10.164, 15.04, 4.905], [13.701, 13.944, 2.525], [3.268, 12.784, 2.626], [0.368, 10.225, 2.39], [9.376, 4.363, 6.461], [6.039, 9.743, 2.679], [1.345, 5.222, 15.074]], "Te": [[8.179, 10.591, 4.406], [0.438, 11.764, 12.28], [11.021, 5.216, 4.309], [2.905, 6.343, 2.171], [3.221, 3.936, 10.723], [10.073, 10.522, 8.024], [8.008, 2.53, 4.827], [3.777, 10.623, 4.357], [11.309, 14.32, 0.235], [14.764, 7.446, 0.159], [12.793, 6.127, 12.396], [3.597, 14.454, 13.433], [12.185, 3.258, 14.895], [0.689, 0.396, 1.216], [10.637, 5.628, 0.051], [11.719, 6.8, 8.186], [4.074, 2.871, 6.177], [8.217, 12.759, 13.488], [0.757, 1.584, 12.77], [7.405, 15.101, 12.3], [2.135, 1.553, 3.368], [1.644, 9.218, 12.915], [4.759, 0.24, 9.598], [14.458, 3.605, 1.556], [15.232, 4.34, 12.391], [7.31, 8.767, 9.198], [4.582, 11.126, 10.86], [11.816, 10.268, 13.468], [1.556, 9.028, 8.687], [14.785, 9.294, 6.74], [6.587, 1.142, 6.993], [11.578, 12.542, 4.345], [6.718, 13.896, 5.79], [0.338, 0.266, 10.391], [8.052, 13.628, 9.459], [0.473, 12.491, 4.125], [9.793, 7.856, 4.451], [7.8, 6.832, 6.205], [1.988, 4.866, 5.694], [5.162, 7.273, 10.158], [3.484, 2.67, 15.022], [6.508, 5.091, 0.086], [1.211, 13.371, 14.688], [3.021, 10.195, 15.193], [6.868, 9.116, 13.534], [11.727, 13.573, 8.425], [10.177, 2.796, 12.651], [8.383, 14.734, 2.72], [11.387, 9.206, 1.729], [2.227, 12.335, 7.791], [2.041, 14.792, 6.587], [15.13, 7.786, 10.611], [7.46, 3.417, 9.978], [3.329, 6.526, 13.308], [13.354, 9.164, 3.78], [14.481, 12.67, 8.561], [14.008, 6.195, 2.57], [12.03, 1.483, 3.599], [8.718, 5.803, 10.797], [8.428, 8.922, 0.565], [4.344, 14.977, 4.13], [15.123, 2.25, 5.308], [10.818, 8.397, 11.65], [7.615, 1.599, 14.539], [14.503, 15.001, 6.833], [5.897, 10.035, 7.189], [14.365, 3.539, 9.299], [14.025, 11.769, 0.595], [5.515, 0.959, 0.95], [5.239, 5.465, 7.991], [6.022, 12.323, 1.407], [11.605, 0.886, 9.494], [12.947, 3.403, 6.859], [11.846, 12.134, 11.279], [5.713, 6.629, 4.135], [13.373, 0.283, 13.899], [5.521, 3.184, 12.011], [8.695, 4.945, 1.919]]}}, "run_times": ["melt and quench on a learned NEP in LAMMPS, and an anneal on PET-MAD-S 1.6, 6 runs (100 atoms): 604 to 1,036 s each on 4 vCPUs (Intel Xeon).", "r²SCAN+rVV10 relaxation in VASP, 6 runs (100 atoms): 1,411 to 2,833 s each on 16 vCPUs (AMD EPYC, Intel Xeon).", "a step, with no result, 4 runs: 147 to 237 s each on 16 vCPUs (AMD EPYC, Intel Xeon).", "r²SCAN+rVV10 elastic constants in VASP, 6 runs (100 atoms): 1,376 to 2,138 s each on 16 vCPUs (AMD EPYC, Intel Xeon).", "HSE06 levels in VASP, 4 runs (100 atoms): 206 to 456 s each on 16 vCPUs (AMD EPYC).", "r²SCAN optical spectrum in VASP, 4 runs (100 atoms): 561 to 1,179 s each on 16 vCPUs (AMD EPYC)."]}